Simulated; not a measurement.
{"formula": "BiFeO3", "space_group": "R-3c", "property": "orbital make-up of the electronic states", "method": {"name": "r²SCAN+U (U = 2.5 eV on Fe), with Löwdin's projections of the states", "program": "our DFT code", "known_error": "In our tests on eleven compounds of Cr to Ni, VASP's U, which acts on other orbitals than our DFT code's, gave the d states 1 to 9 points more of the valence edge, in one made the lowest empty state another band's, and moved the d states' centre up by up to 0.4 eV and the anion's p down by up to 0.6 in the five where those were compared, while another choice of orbitals often changes a share by 10 to 60% of itself."}, "notes": ["Our DFT code projects the states on free atoms' orbitals, made orthogonal by Löwdin's method, and our own script averages over energy, so counts and shares are approximate.", "A shell's centre is the mean energy of the middle 80% of its filled states, over all its element's atoms, and its marks are the means around their 10% and 90% points. Its count includes its share of the bonds, so a formally empty shell has one too.", "What a shell has below the lowest energy that is counted, as in the 2s bands of N, O and F, is left out, so its count can be short.", "Energies are from the valence-band top, and states are counted down to −12 eV, or −17 for Bi 6s. A shell may have gaps between its marks, so its centre is a mean and needn't be a level. Weight in a distant band can pull a mark far out, and the centre too.", "The U lowers the filled states of the shell that it acts on and raises the empty ones, so these figures depend on its size.", "The shares of the highest filled and the lowest empty state are means over any states that are degenerate with them. Those within 0.3 eV can differ, since a flatter band nearby can outweigh that state.", "The rest of the states lies in shells that aren't named, such as most elements' outer s, or in no orbital, as between the atoms. Most metals' empty p shells aren't projected on, so their neighbours' counts and shares take in part of that weight.", "These states are calculated without spin–orbit coupling, which would split Bi 6p.", "The remaining notes are on the crystal's structure and ground state.", "In our tests on oxides, the gap in r²SCAN with a U missed measured ones by 0.5 eV on average, and was about as often too wide as too narrow.", "With spin–orbit coupling a gap in r²SCAN+U is usually too narrow, so it needn't be nearer the real one than the gap without.", "r²SCAN+U can choose the wrong magnetic order, or give one to a crystal that really has none."], "structure": {"cell": {"a": 5.582, "c": 13.308}, "sites": [["Bi", "6a", 0, 0, 0.25], ["Fe", "6b", 0, 0, 0], ["O", "18e", 0.4163, 0, 0.25]], "relaxed_in": "r²SCAN+U (U = 2.5 eV on Fe)", "starting_structure": "a calculated one from the Open Quantum Materials Database"}, "values": {"filled_shells": {"Bi 6s": {"electrons_per_atom": 1.8, "centre_eV": -8.83, "lower_mark_eV": -10.2, "upper_mark_eV": -1.1}, "Bi 6p": {"electrons_per_atom": 1.3, "centre_eV": -3.87, "lower_mark_eV": -6.0, "upper_mark_eV": -2.1}, "Fe 3d": {"electrons_per_atom": 5.7, "centre_eV": -5.57, "lower_mark_eV": -6.8, "upper_mark_eV": -1.5}, "O 2p": {"electrons_per_atom": 5.1, "centre_eV": -2.78, "lower_mark_eV": -5.8, "upper_mark_eV": -0.7}}, "shares_within_0.3_eV_of_the_valence_band_top_percent": {"O 2p": 78, "Fe 3d": 12, "Bi 6s": 8, "Bi 6p": 1, "the rest": 2}, "shares_within_0.3_eV_of_the_conduction_band_bottom_percent": {"Fe 3d": 47, "Bi 6p": 36, "O 2p": 13, "Bi 6s": 2, "the rest": 3}, "shares_of_the_highest_filled_state_percent": {"O 2p": 79, "Fe 3d": 10, "Bi 6s": 8, "Bi 6p": 1, "the rest": 2}, "shares_of_the_lowest_empty_state_percent": {"Bi 6p": 44, "Fe 3d": 39, "O 2p": 11, "Bi 6s": 2, "the rest": 4}}, "ground_state": {"method": "r²SCAN+U", "program": "our DFT code", "energy_above_hull_meV_per_atom": 65, "magnetic_order": "antiferromagnetic"}, "notes_on_the_results": {"notes": ["The remaining notes are on the crystal's structure and ground state.", "Another structure of this formula, a measured one (COD 2102909) in space group R3c, lies 62 meV per atom below the crystal."]}, "run_times": {"this_property": ["Our DFT code, r²SCAN+U single point with density of states (10 atoms, 6×6×6 k-mesh, 12×12×12 k-mesh for the density of states, spin-polarised): 31 s on 16 vCPUs (AMD EPYC)."]}}